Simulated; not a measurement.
{"material": "amorphous Si₀.₉Zn₀.₁O₁.₉ on InGaP₂", "family": "amorphous insulators on silicon, germanium and other cubic channels", "design": {"channel": "InGaP2", "host": "Si", "guest": "Zn", "share": 0.1, "nitrogen": 0}, "what": "one cell of amorphous Si₀.₉Zn₀.₁O₁.₉", "formula": "Zn4O76Si36", "method": "Quenched from the melt with the learned potential PET-MAD, which also gave the vibrations, and relaxed with its cell in r²SCAN (our DFT code). The gap with vibrations is from one snapshot, so its difference from the gap at rest is noisy. A gap is at Γ. It passes over one filled level for every 20 anions, and up to as many empty ones that are spread over fewer than ten atoms. The optical permittivity is from r²SCAN in VASP.", "check_against_measurements": {"summary": "This method failed its check, against internal photoemission from one group on 12 channels and photoemission from seven groups on silicon. Between channels, a change in the insulator's conduction edge over the channel's valence edge was 0.68 eV off (root mean square), where 0.5 was allowed and predicting no change gives 0.70. A change of insulator was 0.69 eV off for electrons, against 0.64, and 0.87 for holes, against 0.92. Without silica, both were about twice as far off as predicting no change. Against internal photoemission, the conduction edges of insulators other than silica lay 0.5 eV too low on silicon, on average, and 0.5 eV too high on germanium. Barriers for holes were 0.7 eV too high on average, and Al₂O₃'s and HfO₂'s on silicon 0.9 to 2.3 eV too high. Nine of the alloy channels weren't compared, SiGe among them. The channel's gap, which the barrier for electrons subtracts, is unchecked, as are the density, the permittivity and the bonds.", "properties": {}}, "caveats": ["By our own rule, a cell is partly crystallised if its cations' strongest Bragg peak is over half a perfect crystal's. Glassy ones have 0.15 to 0.4 of it, and some lie between.", "The hybrid's gaps of these glasses can miss those of real films by about 2 eV either way. Silica's is 9.9 eV against a measured 8.9 (Afanas'ev and Stesmans, 2000)."], "quench_ps": 13.8, "partly_crystallised": false, "density_g_cm3": 2.415, "optical_permittivity_zz": 2.211, "gap_ev": {"r2scan": 5.296, "hse06": 6.518, "dielectric_dependent_pbe0": 9.386, "dielectric_dependent_pbe0_with_vibrations": 8.929}, "cations": {"Si": {"anions_around": 4.0, "median_bond_angstrom": 1.617}, "Zn": {"anions_around": 2.25, "median_bond_angstrom": 1.769}}, "largest_force_left_ev_angstrom": 0.045, "structure_from_learned_potential": {"lattice_angstrom": [[11.942, 0.0, 0.0], [0.0, 11.942, 0.0], [0.0, 0.0, 11.942]], "sites_fractional": [["Si", 0.7598, 0.4654, 0.6896], ["O", 0.183, 0.9783, 0.9095], ["O", 0.8494, 0.5486, 0.2766], ["O", 0.4265, 0.4584, 0.6724], ["O", 0.3672, 0.7083, 0.6878], ["O", 0.9767, 0.9275, 0.9608], ["Si", 0.9285, 0.8885, 0.0808], ["Si", 0.6199, 0.226, 0.0851], ["O", 0.9784, 0.8354, 0.5451], ["Si", 0.8836, 0.0837, 0.2247], ["O", 0.3361, 0.4917, 0.8753], ["O", 0.2249, 0.392, 0.3514], ["Si", 0.3518, 0.2262, 0.0895], ["Zn", 0.2967, 0.6458, 0.8014], ["O", 0.3841, 0.254, 0.4151], ["O", 0.6532, 0.1961, 0.822], ["O", 0.5821, 0.6215, 0.8728], ["Zn", 0.1521, 0.9302, 0.3118], ["O", 0.9246, 0.1095, 0.3516], ["O", 0.3795, 0.8892, 0.5689], ["Si", 0.4146, 0.5225, 0.173], ["Si", 0.9819, 0.5157, 0.5768], ["O", 0.0165, 0.3959, 0.2749], ["O", 0.934, 0.6261, 0.5156], ["Si", 0.7238, 0.1086, 0.8983], ["Si", 0.056, 0.6191, 0.7941], ["O", 0.9471, 0.5061, 0.0898], ["O", 0.9629, 0.9814, 0.177], ["O", 0.9696, 0.5469, 0.8755], ["O", 0.6692, 0.2572, 0.2047], ["O", 0.3758, 0.7054, 0.4615], ["O", 0.8973, 0.1893, 0.1384], ["O", 0.949, 0.3344, 0.9657], ["O", 0.5876, 0.2454, 0.4879], ["Si", 0.3217, 0.1735, 0.7261], ["Si", 0.4013, 0.4002, 0.7918], ["O", 0.4217, 0.6133, 0.2721], ["O", 0.0582, 0.4539, 0.4856], ["O", 0.0098, 0.0972, 0.5657], ["Si", 0.0942, 0.3738, 0.3843], ["Si", 0.2676, 0.4567, 0.9941], ["O", 0.8745, 0.4428, 0.6214], ["Si", 0.3319, 0.3205, 0.3102], ["O", 0.2006, 0.1422, 0.6744], ["O", 0.5647, 0.6327, 0.6507], ["O", 0.0642, 0.5407, 0.6816], ["Si", 0.3049, 0.0293, 0.9366], ["Si", 0.4659, 0.19, 0.5041], ["O", 0.0658, 0.604, 0.2425], ["O", 0.6652, 0.1111, 0.0223], ["Si", 0.7004, 0.9235, 0.1696], ["Si", 0.499, 0.8788, 0.0088], ["Si", 0.0894, 0.0629, 0.6703], ["Si", 0.6443, 0.6628, 0.757], ["O", 0.0506, 0.1358, 0.9922], ["Si", 0.6454, 0.3247, 0.8645], ["O", 0.7541, 0.037, 0.2267], ["O", 0.4872, 0.517, 0.4729], ["Si", 0.0563, 0.0264, 0.9112], ["Si", 0.6636, 0.794, 0.3989], ["Si", 0.6266, 0.9158, 0.7793], ["O", 0.301, 0.5376, 0.098], ["Si", 0.0812, 0.8137, 0.6312], ["O", 0.5639, 0.9655, 0.6694], ["O", 0.8492, 0.1499, 0.9215], ["O", 0.7926, 0.8852, 0.0768], ["O", 0.5162, 0.5357, 0.0817], ["O", 0.3152, 0.2968, 0.7847], ["O", 0.377, 0.9362, 0.0031], ["O", 0.299, 0.2295, 0.2146], ["O", 0.6486, 0.4408, 0.613], ["O", 0.5861, 0.8768, 0.4701], ["O", 0.4752, 0.0575, 0.4775], ["O", 0.1356, 0.4403, 0.9842], ["O", 0.1885, 0.7577, 0.5662], ["O", 0.7267, 0.9948, 0.8261], ["Si", 0.0357, 0.122, 0.4334], ["O", 0.2884, 0.1278, 0.026], ["O", 0.5448, 0.9041, 0.885], ["Zn", 0.6309, 0.2546, 0.3464], ["Zn", 0.7662, 0.612, 0.1704], ["O", 0.3272, 0.3393, 0.0211], ["O", 0.14, 0.0484, 0.395], ["O", 0.6762, 0.7931, 0.7535], ["O", 0.5929, 0.68, 0.3842], ["O", 0.9626, 0.771, 0.3403], ["O", 0.4838, 0.7449, 0.0247], ["O", 0.6601, 0.3262, 0.9997], ["O", 0.0745, 0.2498, 0.4267], ["O", 0.4193, 0.4037, 0.2429], ["O", 0.5774, 0.9257, 0.1107], ["O", 0.7797, 0.7733, 0.4642], ["O", 0.4853, 0.2084, 0.0909], ["O", 0.021, 0.0691, 0.7873], ["Si", 0.9125, 0.7488, 0.4643], ["Si", 0.9679, 0.5112, 0.2241], ["O", 0.1613, 0.8031, 0.2392], ["O", 0.6926, 0.8352, 0.2727], ["O", 0.4154, 0.1932, 0.6303], ["O", 0.9745, 0.7679, 0.1219], ["Si", 0.9362, 0.2072, 0.0079], ["O", 0.7592, 0.5943, 0.7338], ["Si", 0.5009, 0.9459, 0.5493], ["Si", 0.5315, 0.5104, 0.6012], ["Si", 0.0452, 0.737, 0.2364], ["Si", 0.4672, 0.6301, 0.3982], ["O", 0.031, 0.7427, 0.7371], ["O", 0.7447, 0.3911, 0.8023], ["O", 0.6911, 0.6682, 0.0574], ["O", 0.5209, 0.3696, 0.8421], ["Si", 0.5705, 0.64, 0.0093], ["O", 0.1639, 0.6345, 0.871], ["O", 0.13, 0.9344, 0.665], ["Si", 0.3259, 0.7636, 0.5745], ["Si", 0.0012, 0.4593, 0.9752], ["O", 0.3574, 0.0806, 0.8204]]}, "structure_after_r2scan": {"lattice_angstrom": [[11.747, -0.315, -0.077], [-0.315, 12.604, 0.348], [-0.077, 0.348, 11.576]], "sites_fractional": [["Si", 0.7611, 0.4862, 0.7041], ["O", 0.1784, 0.9977, 0.9183], ["O", 0.859, 0.555, 0.2617], ["O", 0.4253, 0.4687, 0.6698], ["O", 0.3715, 0.7322, 0.6985], ["O", 0.9679, 0.9474, 0.9517], ["Si", 0.9187, 0.8983, 0.0722], ["Si", 0.6197, 0.214, 0.0923], ["O", 0.9718, 0.8221, 0.5506], ["Si", 0.8743, 0.0742, 0.2213], ["O", 0.3377, 0.472, 0.8722], ["O", 0.2318, 0.3778, 0.3816], ["Si", 0.3492, 0.2178, 0.1096], ["Zn", 0.3221, 0.6324, 0.8063], ["O", 0.4012, 0.2524, 0.432], ["O", 0.6555, 0.2078, 0.8138], ["O", 0.5622, 0.6314, 0.8735], ["Zn", 0.1395, 0.9606, 0.2804], ["O", 0.9109, 0.0973, 0.3523], ["O", 0.3926, 0.8738, 0.5253], ["Si", 0.408, 0.5151, 0.1809], ["Si", 0.9919, 0.5209, 0.5774], ["O", 0.0378, 0.4252, 0.277], ["O", 0.9497, 0.6224, 0.5], ["Si", 0.7108, 0.1125, 0.8923], ["Si", 0.0726, 0.6127, 0.7938], ["O", 0.9681, 0.5068, 0.0808], ["O", 0.9544, 0.9809, 0.1748], ["O", 0.9774, 0.5329, 0.8627], ["O", 0.6885, 0.2304, 0.2099], ["O", 0.3507, 0.6787, 0.4739], ["O", 0.8974, 0.1791, 0.1358], ["O", 0.9338, 0.3328, 0.9686], ["O", 0.6132, 0.2343, 0.5009], ["Si", 0.3361, 0.1687, 0.7327], ["Si", 0.4004, 0.3938, 0.7849], ["O", 0.3987, 0.6067, 0.2712], ["O", 0.0537, 0.4403, 0.4999], ["O", 0.0295, 0.0837, 0.5493], ["Si", 0.0938, 0.375, 0.394], ["Si", 0.2675, 0.4291, 0.9921], ["O", 0.8774, 0.4674, 0.6389], ["Si", 0.3374, 0.3186, 0.3301], ["O", 0.2235, 0.1198, 0.6695], ["O", 0.5635, 0.6415, 0.6454], ["O", 0.0871, 0.5533, 0.6728], ["Si", 0.3046, 0.0327, 0.9599], ["Si", 0.486, 0.1817, 0.5141], ["O", 0.0713, 0.6311, 0.23], ["O", 0.6462, 0.1098, 0.0177], ["Si", 0.6944, 0.9149, 0.1636], ["Si", 0.4825, 0.8679, 0.0116], ["Si", 0.101, 0.0534, 0.6642], ["Si", 0.6387, 0.6729, 0.7593], ["O", 0.05, 0.1502, 0.9807], ["Si", 0.6459, 0.3238, 0.8656], ["O", 0.7439, 0.024, 0.2198], ["O", 0.4945, 0.5263, 0.4661], ["Si", 0.0538, 0.0447, 0.9066], ["Si", 0.6637, 0.7957, 0.3982], ["Si", 0.6176, 0.9118, 0.7798], ["O", 0.295, 0.5039, 0.0988], ["Si", 0.0803, 0.8113, 0.6383], ["O", 0.5563, 0.9537, 0.6621], ["O", 0.8423, 0.1465, 0.9177], ["O", 0.7815, 0.8934, 0.0613], ["O", 0.5121, 0.5423, 0.0904], ["O", 0.3167, 0.2912, 0.7645], ["O", 0.3654, 0.9283, 0.0114], ["O", 0.2946, 0.2374, 0.233], ["O", 0.6512, 0.461, 0.6195], ["O", 0.6132, 0.8957, 0.4581], ["O", 0.4849, 0.0602, 0.4726], ["O", 0.1342, 0.4138, 0.9708], ["O", 0.1876, 0.7707, 0.5689], ["O", 0.7061, 0.0043, 0.8245], ["Si", 0.0338, 0.1277, 0.4155], ["O", 0.2928, 0.1078, 0.067], ["O", 0.5286, 0.8912, 0.8828], ["Zn", 0.6573, 0.234, 0.3562], ["Zn", 0.775, 0.6285, 0.1607], ["O", 0.3213, 0.3149, 0.0183], ["O", 0.1366, 0.0805, 0.3501], ["O", 0.6732, 0.7987, 0.7593], ["O", 0.5602, 0.7098, 0.3833], ["O", 0.9566, 0.7745, 0.3347], ["O", 0.4658, 0.7392, 0.0307], ["O", 0.6579, 0.3149, 0.0049], ["O", 0.0458, 0.2549, 0.4151], ["O", 0.4239, 0.4051, 0.2591], ["O", 0.566, 0.9122, 0.1132], ["O", 0.7734, 0.7491, 0.4668], ["O", 0.4848, 0.2079, 0.1183], ["O", 0.0266, 0.0804, 0.7738], ["Si", 0.9114, 0.7405, 0.4629], ["Si", 0.983, 0.5287, 0.2161], ["O", 0.1544, 0.8318, 0.2317], ["O", 0.7063, 0.8242, 0.267], ["O", 0.4424, 0.1763, 0.6461], ["O", 0.9637, 0.7828, 0.1125], ["Si", 0.9315, 0.2072, 0.0017], ["O", 0.7529, 0.6062, 0.7492], ["Si", 0.5112, 0.9437, 0.5303], ["Si", 0.5348, 0.523, 0.5996], ["Si", 0.0424, 0.7547, 0.2293], ["Si", 0.4478, 0.6324, 0.3981], ["O", 0.0386, 0.7325, 0.7478], ["O", 0.7454, 0.4047, 0.8157], ["O", 0.6831, 0.6848, 0.0556], ["O", 0.5205, 0.3634, 0.838], ["Si", 0.5584, 0.6485, 0.0137], ["O", 0.1824, 0.6202, 0.8748], ["O", 0.1208, 0.9279, 0.6771], ["Si", 0.3258, 0.7629, 0.5715], ["Si", 0.003, 0.4476, 0.9692], ["O", 0.3675, 0.098, 0.8505]]}, "run_times": ["r²SCAN and HSE06 on the channel's crystal in our DFT code (8 atoms): 85 s on 16 vCPUs (Intel Xeon).", "melt, quench and vibrations of the glass with PET-MAD, 6 runs (116 atoms): 1,247 to 2,965 s each on 4 vCPUs (AMD EPYC, Intel Xeon).", "r²SCAN relaxation of the glass in our DFT code, 6 runs (116 atoms): 167 to 259 s each on 16 vCPUs (AMD EPYC, Intel Xeon).", "levels of the glass in our DFT code, once with HSE06 and twice with dielectric-dependent PBE0, 6 runs (116 atoms): 216 to 389 s each on 16 vCPUs (AMD EPYC, Intel Xeon).", "melt and quench of the insulator on the channel with PET-MAD, 10 runs (248 atoms): 866 to 2,378 s each on 16 vCPUs (AMD EPYC, Intel Xeon).", "r²SCAN relaxation of the stack in our DFT code, 10 runs (248 atoms): 156 to 440 s each on 16 vCPUs (AMD EPYC, Intel Xeon)."]}